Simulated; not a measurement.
{"material": "NiAl(110) on HfO₂(210) (polar orthorhombic hafnia structure)", "family": "metal films on oxides and halides", "design": {"metal": "NiAl(110)", "substrate": "o-HfO2(210)"}, "interface": "NiAl(110) on HfO₂(210) (polar orthorhombic hafnia structure)", "metal_structure": "caesium chloride", "model": "A clean film on a clean face, at 0 K. It is strained to a common cell with at least six of its atoms to a layer, and never to a smaller one or a multiple of that, even where the two lattices match, so it usually meets the face at many different sites. The work of adhesion is the work to part them, or twice the metal's surface energy if that is less. The contact angle follows from it by the Young–Dupré equation.", "method": "r²SCAN+rVV10 with PAW at 450 eV, in the DFT code. The learned potential PET-MAD searched for the face's reconstruction and the film's placing, and DFT relaxed the lowest that it found, with the ceramic's lower half held and the film's outer layers rigid. There is no dipole correction. Each material's crystal and surface energy, and an insulator's band edges, were calculated once beforehand, and aren't among this design's timed runs.", "check_against_measurements": {"summary": "The work of adhesion was compared with published wetting, mostly read at second hand (Harding 1970, Ogino 1973, Li 1992, Gladkikh 2015, and others). Nearly all is of liquid drops, whose works were divided by 0.78, the median ratio of the liquids' measured tensions to the calculated surface energies. On 46 pairs, changes were 0.73 J/m² off, against 0.84 for predicting none, but changes of substrate alone were no better than predicting none, and Fe, Co and Ni on silica came out about 1 J/m² too low. So the least change is supported only for a change of metal. A single contact angle, fitted to all pairs, does better, at 0.60. Pairs that reacted in the laboratory were left out, though some are allowed here, such as Ti on MgO. The angle was not scored, and the height and the barrier are unchecked. Three pairs that were found later, on Y₂O₃ and BaTiO₃, were missed by 0.4 to 0.6 J/m², and leave those figures nearly as they are. Only 16 of the listed crystals were compared, so the rest are unchecked, as are films of Sb, Bi and compounds.", "properties": {"work of adhesion": {"bar": "missed, with an error in a change of 0.73 J/m² where at most 0.45 was allowed, and 73% of signs right where 80% were needed", "least_change_taken_as_resolved": "0.8 J/m²"}}, "failed": {"a work of adhesion's change between two substrates": "an error in a change of 0.68 J/m², against a bar of 0.45 and 0.60 for predicting no change"}}, "warnings": ["The film is perfectly ordered, and none of its elements is let gather at a face. Its contact angle is only formal."], "work_of_adhesion_J_per_m2": 1.2, "work_to_part_J_per_m2": 1.2, "work_to_part_before_sides_relax_J_per_m2": 2.08, "work_to_part_by_PET_MAD_J_per_m2": 0.8, "given_back_as_sides_relax_J_per_m2": {"film": 0.31, "ceramic": 0.58}, "contact_angle_degrees": 114, "metal_surface_energy_J_per_m2": 2.0, "ceramic_surface_energy_mean_of_both_faces_J_per_m2": 1.91, "first_layer_above_highest_ceramic_atom_angstrom": 1.86, "first_layer_to_nearest_ceramic_atom": {"Al–O": {"least_angstrom": 1.82, "mean_angstrom": 2.68, "film_atoms": 10, "film_atoms_near_the_least": 4, "near_means_within_angstrom": 0.35}, "Al–Hf": {"least_angstrom": 2.85, "mean_angstrom": 3.34, "film_atoms": 10, "film_atoms_near_the_least": 4, "near_means_within_angstrom": 0.35}, "Ni–O": {"least_angstrom": 2.02, "mean_angstrom": 2.99, "film_atoms": 10, "film_atoms_near_the_least": 1, "near_means_within_angstrom": 0.35}, "Ni–Hf": {"least_angstrom": 2.57, "mean_angstrom": 3.28, "film_atoms": 10, "film_atoms_near_the_least": 3, "near_means_within_angstrom": 0.35}}, "in_the_top_angstrom_of_a_cell_of_the_bare_face": "4 O and 2 Hf", "area_angstrom2": 114.2, "film_principal_strains": [0.0391, -0.0482], "angle_as_laid_between_film_shortest_in_plane_bond_and_face_shortest_repeat_degrees": 0.0, "k_mesh": [5, 1, 1], "electron_barrier_with_HSE06_edges_eV": 2.44, "ceramic_HSE06_gap_on_its_mesh_eV": 6.14, "barrier_range_over_the_middle_atoms_eV": 0.73, "barrier_definition": "The bulk's HSE06 conduction edge, lined up on the electrostatic potential at the slab's middle atoms, less the slab's r²SCAN+rVV10 Fermi level. The range is the span of those atoms' line-ups. That span is between single sites of a thin, relaxed slab, and isn't the mean's error. In 173 test designs the innermost atoms alone moved the mean by at most about 0.25 eV.", "bulk_HSE06_and_r2SCAN_edges_seconds_on_16_CPUs": 103, "crystals": ["HfO₂ is indexed in Pca21, with a = 5.230 Å, b = 5.018 Å, c = 5.045 Å, as DFT relaxed it. It started from the Materials Project's entry mp-685097, which PET-MAD relaxed first.", "NiAl is indexed in Pm-3m, with a = 2.857 Å, as DFT relaxed it. It started from the Crystallography Open Database's entry 9008802, which PET-MAD relaxed first."], "structure_relaxed_by_PET_MAD": {"cell_angstrom": [[0.0, 5.045, 0.0], [-22.634, 0.0, 0.0], [0.0, 0.0, 27.98]], "elements": ["O", "O", "Hf", "Hf", "Hf", "Hf", "O", "O", "O", "O", "O", "O", "O", "O", "O", "O", "O", "O", "Hf", "Hf", "Hf", "Hf", "O", "O", "O", "O", "Hf", "Hf", "Hf", "Hf", "O", "O", "O", "O", "O", "O", "O", "O", "O", "O", "O", "O", "Hf", "Hf", "Hf", "Hf", "O", "O", "O", "O", "Hf", "Hf", "Hf", "Hf", "O", "O", "O", "O", "O", "O", "O", "O", "O", "O", "O", "O", "Hf", "Hf", "Hf", "Hf", "O", "O", "O", "O", "Hf", "Hf", "Hf", "Hf", "O", "O", "O", "O", "O", "O", "O", "O", "O", "O", "O", "O", "Hf", "Hf", "Hf", "Hf", "O", "O", "Al", "Al", "Al", "Al", "Al", "Al", "Al", "Al", "Al", "Al", "Ni", "Ni", "Ni", "Ni", "Ni", "Ni", "Ni", "Ni", "Ni", "Ni", "Al", "Al", "Al", "Al", "Al", "Al", "Al", "Al", "Al", "Al", "Ni", "Ni", "Ni", "Ni", "Ni", "Ni", "Ni", "Ni", "Ni", "Ni", "Al", "Al", "Al", "Al", "Al", "Al", "Al", "Al", "Al", "Al", "Ni", "Ni", "Ni", "Ni", "Ni", "Ni", "Ni", "Ni", "Ni", "Ni", "Al", "Al", "Al", "Al", "Al", "Al", "Al", "Al", "Al", "Al", "Ni", "Ni", "Ni", "Ni", "Ni", "Ni", "Ni", "Ni", "Ni", "Ni"], "positions_angstrom": [[-1.118, 0.884, 5.508], [-12.435, 0.884, 5.508], [-11.105, 2.067, 6.302], [-22.422, 2.067, 6.302], [-5.376, 0.134, 6.146], [-16.693, 0.134, 6.146], [-6.917, 1.157, 5.5], [-18.234, 1.157, 5.5], [-3.79, 1.349, 6.277], [-15.107, 1.349, 6.277], [-3.675, 3.916, 6.505], [-14.992, 3.916, 6.505], [-9.489, 0.938, 6.467], [-20.806, 0.938, 6.467], [-9.478, 3.449, 6.583], [-20.796, 3.449, 6.583], [-6.132, 3.438, 6.861], [-17.449, 3.438, 6.861], [-7.842, 2.287, 6.874], [-19.159, 2.287, 6.874], [-2.191, 0.112, 7.008], [-13.508, 0.112, 7.008], [-0.951, 3.43, 7.223], [-12.268, 3.43, 7.223], [-5.636, 0.897, 7.959], [-16.953, 0.897, 7.959], [-4.301, 2.605, 7.928], [-15.618, 2.605, 7.928], [-9.731, 4.888, 8.193], [-21.048, 4.888, 8.193], [-0.27, 0.979, 8.012], [-11.587, 0.979, 8.012], [-8.145, 1.214, 8.583], [-19.462, 1.214, 8.583], [-8.065, 3.75, 8.79], [-19.382, 3.75, 8.79], [-2.804, 1.268, 8.686], [-14.121, 1.268, 8.686], [-2.764, 3.77, 8.994], [-14.081, 3.77, 8.994], [-10.512, 3.242, 9.258], [-21.829, 3.242, 9.258], [-1.077, 2.526, 9.221], [-12.394, 2.526, 9.221], [-6.578, 0.004, 9.523], [-17.895, 0.004, 9.523], [-5.469, 3.215, 9.529], [-16.786, 3.215, 9.529], [-9.976, 0.735, 10.244], [-21.306, 0.714, 10.268], [-8.845, 2.481, 10.284], [-20.143, 2.48, 10.294], [-2.981, -0.014, 10.566], [-14.269, 0.07, 10.547], [-4.84, 0.724, 10.559], [-16.174, 0.756, 10.553], [-1.344, 1.23, 10.825], [-12.622, 1.297, 10.847], [-1.214, 3.751, 11.104], [-12.55, 3.838, 11.108], [-7.299, 1.226, 11.057], [-18.637, 1.223, 11.033], [-7.215, 3.743, 11.229], [-18.578, 3.728, 11.229], [-3.713, 3.387, 11.87], [-15.042, 3.597, 11.838], [-5.592, 2.418, 11.573], [-16.892, 2.46, 11.564], [-11.053, 0.09, 11.878], [-22.308, -0.04, 11.836], [-9.717, 3.433, 11.893], [-21.138, 3.3, 11.929], [-3.036, 0.711, 12.65], [-14.458, 1.053, 12.604], [-1.853, 2.426, 12.608], [-13.226, 2.738, 12.77], [-7.466, 4.909, 12.853], [-18.802, 4.85, 12.896], [-9.239, 0.928, 12.937], [-20.574, 0.797, 13.01], [-5.758, 0.92, 13.179], [-17.26, 1.094, 13.174], [-5.861, 3.48, 13.338], [-17.128, 3.604, 13.294], [-0.344, 1.273, 13.196], [-11.722, 1.439, 13.258], [-0.437, 3.724, 13.701], [-11.616, 3.902, 13.523], [-8.358, 3.724, 14.286], [-19.661, 3.544, 14.205], [-10.066, 2.617, 13.74], [-21.336, 2.459, 13.874], [-4.28, 4.593, 13.722], [-15.678, 4.905, 13.63], [-2.771, 2.954, 14.436], [-14.242, 3.604, 14.401], [-7.963, 3.873, 16.056], [-5.714, 5.579, 16.336], [-10.19, 7.306, 16.587], [-14.613, 4.146, 16.177], [-12.427, 5.844, 16.327], [-16.999, 2.764, 16.268], [-21.609, 4.956, 16.393], [-19.275, 6.341, 16.381], [-23.847, 3.692, 15.416], [-26.062, 7.123, 16.013], [-7.966, 6.393, 16.482], [-5.674, 3.041, 16.435], [-10.203, 4.83, 16.511], [-14.758, 6.652, 16.403], [-12.34, 3.303, 16.458], [-16.923, 5.283, 16.338], [-21.654, 7.462, 16.451], [-19.33, 3.831, 16.185], [-23.836, 5.996, 16.428], [-26.13, 4.711, 16.373], [-9.059, 5.625, 18.451], [-6.781, 7.179, 18.398], [-11.322, 4.067, 18.455], [-15.859, 6.052, 18.41], [-13.586, 7.559, 18.362], [-18.13, 4.552, 18.324], [-22.67, 6.635, 18.451], [-20.374, 3.107, 18.375], [-24.906, 5.175, 18.399], [-27.153, 3.683, 18.386], [-6.81, 4.652, 18.376], [-27.17, 6.217, 18.442], [-9.013, 3.135, 18.435], [-13.594, 5.016, 18.38], [-11.346, 6.572, 18.514], [-15.836, 3.529, 18.366], [-20.387, 5.621, 18.441], [-18.109, 7.084, 18.41], [-22.658, 4.098, 18.429], [-24.909, 7.728, 18.213], [-7.924, 3.84, 20.46], [-5.661, 5.353, 20.46], [-10.188, 7.371, 20.46], [-14.715, 4.344, 20.46], [-12.451, 5.858, 20.46], [-16.978, 2.831, 20.46], [-21.505, 4.849, 20.46], [-19.242, 6.362, 20.46], [-23.768, 3.335, 20.46], [-26.032, 6.867, 20.46], [-7.924, 6.362, 20.46], [-5.661, 2.831, 20.46], [-10.188, 4.849, 20.46], [-14.715, 6.867, 20.46], [-12.451, 3.335, 20.46], [-16.978, 5.353, 20.46], [-21.505, 7.371, 20.46], [-19.242, 3.84, 20.46], [-23.768, 5.858, 20.46], [-26.032, 4.344, 20.46], [-9.056, 5.606, 22.48], [-6.793, 7.119, 22.48], [-11.32, 4.092, 22.48], [-15.846, 6.11, 22.48], [-13.583, 7.623, 22.48], [-18.11, 4.596, 22.48], [-22.637, 6.614, 22.48], [-20.373, 3.083, 22.48], [-24.9, 5.101, 22.48], [-27.163, 3.588, 22.48], [-6.793, 4.596, 22.48], [-27.163, 6.11, 22.48], [-9.056, 3.083, 22.48], [-13.583, 5.101, 22.48], [-11.32, 6.614, 22.48], [-15.846, 3.588, 22.48], [-20.373, 5.606, 22.48], [-18.11, 7.119, 22.48], [-22.637, 4.092, 22.48], [-24.9, 7.623, 22.48]]}, "structure_relaxed_by_DFT": {"cell_angstrom": [[0.0, 5.045, 0.0], [-22.634, 0.0, 0.0], [0.0, 0.0, 27.98]], "elements": ["O", "O", "Hf", "Hf", "Hf", "Hf", "O", "O", "O", "O", "O", "O", "O", "O", "O", "O", "O", "O", "Hf", "Hf", "Hf", "Hf", "O", "O", "O", "O", "Hf", "Hf", "Hf", "Hf", "O", "O", "O", "O", "O", "O", "O", "O", "O", "O", "O", "O", "Hf", "Hf", "Hf", "Hf", "O", "O", "O", "O", "Hf", "Hf", "Hf", "Hf", "O", "O", "O", "O", "O", "O", "O", "O", "O", "O", "O", "O", "Hf", "Hf", "Hf", "Hf", "O", "O", "O", "O", "Hf", "Hf", "Hf", "Hf", "O", "O", "O", "O", "O", "O", "O", "O", "O", "O", "O", "O", "Hf", "Hf", "Hf", "Hf", "O", "O", "Al", "Al", "Al", "Al", "Al", "Al", "Al", "Al", "Al", "Al", "Ni", "Ni", "Ni", "Ni", "Ni", "Ni", "Ni", "Ni", "Ni", "Ni", "Al", "Al", "Al", "Al", "Al", "Al", "Al", "Al", "Al", "Al", "Ni", "Ni", "Ni", "Ni", "Ni", "Ni", "Ni", "Ni", "Ni", "Ni", "Al", "Al", "Al", "Al", "Al", "Al", "Al", "Al", "Al", "Al", "Ni", "Ni", "Ni", "Ni", "Ni", "Ni", "Ni", "Ni", "Ni", "Ni", "Al", "Al", "Al", "Al", "Al", "Al", "Al", "Al", "Al", "Al", "Ni", "Ni", "Ni", "Ni", "Ni", "Ni", "Ni", "Ni", "Ni", "Ni"], "positions_angstrom": [[-1.118, 0.884, 5.508], [-12.435, 0.884, 5.508], [-11.105, 2.067, 6.302], [-22.422, 2.067, 6.302], [-5.376, 0.134, 6.146], [-16.693, 0.134, 6.146], [-6.917, 1.157, 5.5], [-18.234, 1.157, 5.5], [-3.79, 1.349, 6.277], [-15.107, 1.349, 6.277], [-3.675, 3.916, 6.505], [-14.992, 3.916, 6.505], [-9.489, 0.938, 6.467], [-20.806, 0.938, 6.467], [-9.478, 3.449, 6.583], [-20.796, 3.449, 6.583], [-6.132, 3.438, 6.861], [-17.449, 3.438, 6.861], [-7.842, 2.287, 6.874], [-19.159, 2.287, 6.874], [-2.191, 0.112, 7.008], [-13.508, 0.112, 7.008], [-0.951, 3.43, 7.223], [-12.268, 3.43, 7.223], [-5.636, 0.897, 7.959], [-16.953, 0.897, 7.959], [-4.301, 2.605, 7.928], [-15.618, 2.605, 7.928], [-9.731, 4.888, 8.193], [-21.048, 4.888, 8.193], [-0.27, 0.979, 8.012], [-11.587, 0.979, 8.012], [-8.145, 1.214, 8.583], [-19.462, 1.214, 8.583], [-8.065, 3.75, 8.79], [-19.382, 3.75, 8.79], [-2.804, 1.268, 8.686], [-14.121, 1.268, 8.686], [-2.764, 3.77, 8.994], [-14.081, 3.77, 8.994], [-10.512, 3.242, 9.258], [-21.829, 3.242, 9.258], [-1.077, 2.526, 9.221], [-12.394, 2.526, 9.221], [-6.578, 0.004, 9.523], [-17.895, 0.004, 9.523], [-5.469, 3.215, 9.529], [-16.786, 3.215, 9.529], [-9.968, 0.733, 10.216], [-21.3, 0.699, 10.254], [-8.844, 2.485, 10.295], [-20.141, 2.479, 10.305], [-2.976, -0.019, 10.583], [-14.269, 0.068, 10.559], [-4.837, 0.715, 10.543], [-16.18, 0.749, 10.547], [-1.338, 1.229, 10.81], [-12.609, 1.285, 10.818], [-1.207, 3.749, 11.094], [-12.539, 3.836, 11.083], [-7.296, 1.234, 11.04], [-18.64, 1.224, 11.022], [-7.207, 3.755, 11.222], [-18.581, 3.736, 11.23], [-3.703, 3.36, 11.838], [-15.026, 3.564, 11.781], [-5.588, 2.418, 11.577], [-16.878, 2.483, 11.568], [-11.05, 0.099, 11.866], [-22.298, -0.053, 11.84], [-9.702, 3.462, 11.87], [-21.16, 3.267, 11.904], [-3.022, 0.69, 12.635], [-14.441, 1.04, 12.58], [-1.846, 2.423, 12.612], [-13.237, 2.755, 12.761], [-7.471, 4.914, 12.852], [-18.785, 4.865, 12.902], [-9.234, 0.959, 12.883], [-20.585, 0.766, 12.994], [-5.74, 0.91, 13.137], [-17.25, 1.137, 13.157], [-5.861, 3.473, 13.328], [-17.096, 3.65, 13.274], [-0.352, 1.254, 13.188], [-11.724, 1.458, 13.223], [-0.434, 3.7, 13.703], [-11.621, 3.922, 13.486], [-8.374, 3.738, 14.257], [-19.643, 3.494, 14.118], [-10.083, 2.629, 13.725], [-21.336, 2.431, 13.882], [-4.272, 4.575, 13.715], [-15.683, 4.968, 13.672], [-2.8, 2.952, 14.413], [-14.261, 3.619, 14.35], [-7.951, 3.842, 16.028], [-5.703, 5.564, 16.307], [-10.16, 7.256, 16.544], [-14.563, 4.041, 16.141], [-12.401, 5.794, 16.304], [-16.976, 2.708, 16.228], [-21.582, 4.927, 16.362], [-19.247, 6.276, 16.346], [-23.831, 3.677, 15.445], [-26.049, 7.111, 15.997], [-7.942, 6.37, 16.446], [-5.663, 3.031, 16.406], [-10.182, 4.779, 16.496], [-14.736, 6.559, 16.391], [-12.292, 3.255, 16.458], [-16.869, 5.225, 16.308], [-21.651, 7.418, 16.431], [-19.326, 3.763, 16.094], [-23.811, 5.996, 16.386], [-26.115, 4.702, 16.348], [-9.034, 5.6, 18.407], [-6.768, 7.166, 18.356], [-11.296, 4.029, 18.428], [-15.844, 6.001, 18.384], [-13.569, 7.502, 18.322], [-18.114, 4.505, 18.262], [-22.665, 6.628, 18.415], [-20.351, 3.082, 18.317], [-24.899, 5.186, 18.353], [-27.135, 3.677, 18.347], [-6.784, 4.637, 18.343], [-27.153, 6.221, 18.39], [-8.984, 3.114, 18.385], [-13.581, 4.954, 18.324], [-11.326, 6.529, 18.474], [-15.816, 3.476, 18.307], [-20.384, 5.606, 18.407], [-18.085, 7.03, 18.368], [-22.652, 4.092, 18.391], [-24.885, 7.745, 18.122], [-7.917, 3.828, 20.412], [-5.653, 5.341, 20.412], [-10.18, 7.359, 20.412], [-14.707, 4.332, 20.412], [-12.444, 5.846, 20.412], [-16.97, 2.819, 20.412], [-21.497, 4.837, 20.412], [-19.234, 6.35, 20.412], [-23.761, 3.323, 20.412], [-26.024, 6.855, 20.412], [-7.917, 6.35, 20.412], [-5.653, 2.819, 20.412], [-10.18, 4.837, 20.412], [-14.707, 6.855, 20.412], [-12.444, 3.323, 20.412], [-16.97, 5.341, 20.412], [-21.497, 7.359, 20.412], [-19.234, 3.828, 20.412], [-23.761, 5.846, 20.412], [-26.024, 4.332, 20.412], [-9.048, 5.594, 22.433], [-6.785, 7.107, 22.433], [-11.312, 4.08, 22.433], [-15.839, 6.098, 22.433], [-13.575, 7.611, 22.433], [-18.102, 4.584, 22.433], [-22.629, 6.602, 22.433], [-20.366, 3.071, 22.433], [-24.892, 5.089, 22.433], [-27.156, 3.576, 22.433], [-6.785, 4.584, 22.433], [-27.156, 6.098, 22.433], [-9.048, 3.071, 22.433], [-13.575, 5.089, 22.433], [-11.312, 6.602, 22.433], [-15.839, 3.576, 22.433], [-20.366, 5.594, 22.433], [-18.102, 7.107, 22.433], [-22.629, 4.08, 22.433], [-24.892, 7.611, 22.433]]}, "run_times": ["search of a film's placings with PET-MAD (176 atoms): 163 s on 16 vCPUs (AMD EPYC).", "r²SCAN+rVV10 relaxation of a slab, 5 runs (80 to 176 atoms): 81 to 1,050 s each on 16 vCPUs (AMD EPYC, Intel Xeon).", "r²SCAN+rVV10 levels of a slab (176 atoms): 101 s on 16 vCPUs (AMD EPYC)."]}